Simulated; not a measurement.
{"formula": "PdCuAs", "space_group": "I4mm", "property": "plasma frequency and Fermi velocity", "method": {"name": "r²SCAN", "program": "The DFT code and BoltzTraP2 26.3.1", "known_error": "In our tests on 28 metals, its plasma frequencies missed the measured ones by 13% in the median and were mostly too high, most of all in the magnets Fe and FeSn, at 1.7 and 2.6 times the measured."}, "notes": ["BoltzTraP2 interpolated the bands from 399 irreducible k-points. The sums over the Fermi surface are at 300 K, without spin–orbit coupling. The plasma frequency is Drude's, unscreened. All electrons are taken to have one mean free path λ, which isn't calculated. Correlations that make electrons heavier are left out."], "values": {"plasma_frequency_eV": 6.74, "rms_fermi_velocity_1e5_m_per_s": 8.13, "resistivity_times_mean_free_path_1e-16_ohm_m2": 9.17, "lowest_plasma_frequency_eV": 6.34, "highest_plasma_frequency_eV": 6.93, "resistivity_times_mean_free_path_along_best_axis_1e-16_ohm_m2": 8.84, "resistivity_times_mean_free_path_along_worst_axis_1e-16_ohm_m2": 9.92}, "structure": {"cell": {"a": 3.372, "c": 7.711}, "sites": [["Pd", "2a", 0, 0, 0], ["Cu", "2a", 0, 0, 0.3385], ["As", "2a", 0, 0, 0.6587]], "relaxed_in": "r²SCAN", "starting_structure": "a calculated one from the Alexandria database"}, "ground_state": {"method": "r²SCAN", "program": "dft", "energy_above_hull_meV_per_atom": 131, "magnetic_order": "none"}, "notes_on_the_results": {"notes": ["The plasma frequency is 6.93 eV in the ab plane and 6.34 along c, with a root mean square of 6.74. On their own k-mesh, these sums have 0.38 states per eV and atom at the Fermi level.", "The resistivity times λ is 8.84 × 10⁻¹⁶ Ω m² in the ab plane and 9.92 along c, with a harmonic mean of 9.17."]}, "run_times": {"this_property": ["r²SCAN single point with band energies, 3 runs (3 atoms, 972 k-points): from 10 s (bands at 320 k-points) to 18 s (bands at 153 k-points) on 4 vCPUs, summing to 39 s.", "BoltzTraP2, band interpolation and Boltzmann transport, 2 runs (3 atoms, 3 bands): 6 s (153 irreducible k-points) and 7 s (399 irreducible k-points) on 4 vCPUs (AMD EPYC).", "Together these used 3.5 vCPU-minutes."]}}